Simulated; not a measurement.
{"formula": "Ca2TaMoO6", "space_group": "P2_1/c", "property": "a calculation that gave no result", "of": {"calculation": "magnetocrystalline anisotropy", "settings": {"functional": "r2SCAN", "self-consistent": false}}, "method": {"name": "magnetocrystalline anisotropy, for the crystal as relaxed in r²SCAN+U (U = 2.7 eV on Mo)", "program": "dft"}, "notes": ["The remaining notes are on the crystal's structure and ground state.", "The gap in r²SCAN+U may be too narrow, but a U on Mo or W can also open a gap in a crystal that is really a metal.", "r²SCAN+U can choose the wrong magnetic order, or give one to a crystal that really has none."], "caution": "The crystal's structure or ground state is in some doubt; see the notes after the results.", "structure": {"cell": {"a": 5.488, "b": 5.68, "c": 9.567, "beta": 124.73}, "sites": [["Ca", "4e", 0.2342, 0.0529, 0.7476], ["Mo", "2a", 0, 0, 0], ["Ta", "2d", 0.5, 0, 0.5], ["O", "4e", 0.1592, 0.1931, 0.4517], ["O", "4e", 0.2532, 0.7122, 0.4434], ["O", "4e", 0.3595, 0.0376, 0.2585]], "relaxed_in": "r²SCAN+U (U = 2.7 eV on Mo)", "starting_structure": "a guess, made by putting other elements into a known structure and scaling its cell"}, "ground_state": {"method": "r²SCAN+U", "program": "dft", "energy_above_hull_meV_per_atom": 0, "magnetic_order": "antiferromagnetic"}, "notes_on_the_results": {"notes": ["The anisotropy is not settled, since second variation couldn't be solved, and self-consistent runs alone aren't made for an order of so low a symmetry. The finest k-mesh has 40 points, with a smearing of 0.05 eV.", "The remaining notes are on the crystal's structure and ground state.", "In rougher runs, whose k-points may differ, another magnetic order lies only 0.2 meV per Mo below the one that is given, and has a gap in r²SCAN+U that is about 0.3 eV wider."]}, "run_times": {"this_calculation": ["r²SCAN single point with force-theorem magnetic anisotropy, stopped by an error (20 atoms, 40 k-points, spin-polarised): 44 s on 16 vCPUs (AMD EPYC).", "r²SCAN single point (20 atoms, 40 k-points, spin-polarised): 17 s on 16 vCPUs (AMD EPYC).", "pymatgen, Ewald sums of magnetic dipoles: 1 s on 4 vCPUs (Intel Xeon).", "Together these used 16 vCPU-minutes."]}}